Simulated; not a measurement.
{"formula": "LuNiF6", "space_group": "C2/m", "property": "relaxed structure and formation energy", "method": {"name": "r²SCAN+U (U = 2.4 eV on Ni)", "program": "dft", "known_error": "On oxides and halides with a U in our tests, it missed measured formation enthalpies by 0.03 eV per atom and volumes by 1% on average. Its competing phases and elements may have used any of our builds. Put on one zero, their energies agreed within 0.13 meV per atom in nine of ten, but about one magnetic run in fifty ended in another state."}, "notes": ["A learned potential took the relaxation's first steps, and DFT finished it. No distortion of lower symmetry was looked for, except any that an order of spins or orbitals brings, so the crystal may be unstable against one.", "The hull is built from a list of measured and predicted phases of these elements, in the same method. Most of those were relaxed by a learned potential and then loosely by DFT, which in a few left the potential's cell as it was.", "The energies of the metals with a U, and of O₂, F₂ and Cl₂, each have a shift that is fitted to measured formation enthalpies.", "In our tests on fluorides of Cr and Co, the method favoured the metal's higher valence by about 0.2 eV per metal atom, which bears on the energy above the hull.", "A label such as F1 counts that element's sites, in the structure's order.", "The formation energy is relative to hcp Lu (ferromagnetic in r²SCAN, unlike the real metal; the moments lower that metal by about 25 meV per Lu atom), Ni's fitted energy and F₂'s fitted energy.", "In our tests on five chlorides and bromides, the gap in r²SCAN with a U was up to 1.5 eV too narrow. We have tested no fluoride, whose gap may be several eV too narrow.", "r²SCAN+U can choose the wrong magnetic order, or give one to a crystal that really has none.", "With a U, an order of the d orbitals can distort a crystal far more than it really does."], "caution": "Some of these results are doubtful; see the notes after them.", "structure": {"cell": {"a": 9.059, "b": 5.675, "c": 5.429, "beta": 123.92}, "sites": [["Lu", "2a", 0, 0, 0], ["Ni", "2d", 0, 0.5, 0.5], ["F", "4i", 0.2729, 0, 0.3861], ["F", "8j", 0.0547, 0.2625, 0.7869]], "relaxed_in": "r²SCAN+U (U = 2.4 eV on Ni)", "before_relaxation": {"source": "a calculated one from the Alexandria database", "space_group": "Fm-3m", "cell": {"a": 8.041}, "sites": [["Lu", "4a", 0, 0, 0], ["Ni", "4b", 0.5, 0.5, 0.5], ["F", "24e", 0.263, 0, 0]]}}, "values": {"formation_energy_eV_per_atom": -3.059, "energy_above_hull_meV_per_atom": 70, "band_gap_eV": 0.7, "gap_is_direct": false, "least_direct_gap_eV": 0.94, "density_g_per_cm3": 4.99, "volume_Å3_per_atom": 14.47, "magnetic_order": "ferromagnetic", "kind_of_order_is_decided_in_this_method": false, "net_moment_μB_per_formula_unit": 1.0, "dimensions_of_bonding": 3, "is_polar": false, "nearest_neighbours_Å": {"Ni–F": 1.79, "Lu–F": 2.11}, "neighbours": {"Lu": "6 F (4 at 2.11 and 2 at 2.17 Å) [LuF₆ octahedron]", "Ni": "6 F (2 at 1.79 and 4 at 1.90 Å) [NiF₆ octahedron]", "F1": "1 Ni at 1.79 Å and 1 Lu at 2.17 Å", "F2": "1 Ni at 1.90 Å and 1 Lu at 2.11 Å"}, "shortest_distances_of_other_pairs_Å": {"Lu–Ni": 3.76}, "lowest_mixture_of_other_formulas": [{"formula": "LuF3", "space_group": "Pnma", "share_of_atoms": 0.5, "formation_energy_eV_per_atom": -4.408, "structure_is_by_analogy": true}, {"formula": "NiF3", "space_group": "R-3", "share_of_atoms": 0.5, "formation_energy_eV_per_atom": -1.849, "structure_is_from": "the Materials Project"}], "energy_above_that_mixture_meV_per_atom": 70}, "notes_on_the_results": {"notes": ["Another state ties with parallel spins, which are shown by convention.", "The crystal's relaxation moved far from the starting structure.", "The crystal's relaxation began in space group Fm-3m with 8 atoms in the primitive cell, and didn't keep that symmetry.", "Through its 6 F, Lu shares corners with 6 Ni. Through its 6 F, Ni shares corners with 6 Lu.", "No other structure of this formula was found to lie lower.", "The magnetic order is undecided, since the lowest states are too close to rank with confidence.", "The gap depends on the order: in r²SCAN+U and on the same k-points, another state, with opposed spins and no net moment, has a gap that is 0.09 eV wider.", "Occupations of the d shells' natural orbitals, out of 1 for each spin, with U = 2.4 eV on Ni: Ni, majority 1.00 × 3, 0.99, 0.44 and minority 1.00 × 3, 0.28, 0.20.", "The electrons with a U may settle in several states, and this is the lowest that a search found in this cell. The orbitals with a U have less symmetry than the starting structure, and the atoms were free to follow.", "The band gap is indirect, from the zone-boundary point k = (0, 0, 0.5) to Γ. Both edges of the gap belong to the majority spin. The least direct gap within one spin lies at a point near k = (0.48, 0, −0.47). Here k is in the reciprocal axes of the conventional cell."]}, "run_times": {"relaxation_and_ground_state": ["The learned potential PET-OMat, first guess at the structure, which DFT may not use (8 atoms): 10 s on 4 vCPUs (AMD EPYC).", "r²SCAN+U single point, 9 runs (8 atoms, 4×4×4 k-mesh, spin-polarised): 17 s to 4.2 min each on 4 vCPUs (Intel Xeon), summing to 11 min.", "r²SCAN+U search for the lowest filling of the orbitals, 6 runs (8 atoms, 3×3×3 k-mesh, spin-polarised, light settings): 16 s to 2.5 min each on 4 vCPUs (Intel Xeon), summing to 5.8 min.", "r²SCAN+U single point, 18 runs: from 10 s (8 atoms, 48 k-points, spin-polarised, light settings) to 69 s (16 atoms, 108 k-points, spin-polarised, light settings) on 4 vCPUs (Intel Xeon), summing to 7.6 min.", "r²SCAN+U single point, 10 runs (spin-polarised): from 6 s (16 atoms, 75 k-points, light settings) to 22 s (16 atoms, 196 k-points) on 16 vCPUs, summing to 2.1 min.", "r²SCAN+U relaxation, 3 runs (8 atoms, 4×4×4 k-mesh, spin-polarised): from 17 s (5 steps) to 28 s (6 steps) on 4 vCPUs (Intel Xeon), summing to 68 s.", "r²SCAN+U relaxation, 6 runs (spin-polarised): from 9 s (8 atoms, 75 k-points, 8 steps) to 89 s (8 atoms, 7×7×7 k-mesh, 15 steps) on 16 vCPUs (Intel Xeon), summing to 3.8 min.", "r²SCAN+U single point with band energies, 3 runs (8 atoms, 336 k-points, spin-polarised): from 10 s (bands at 21 k-points) to 19 s (bands at 284 k-points) on 16 vCPUs (Intel Xeon), summing to 44 s.", "Together these used 3.5 vCPU-hours."]}}